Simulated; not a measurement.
{"formula": "Rb3Hg2ZnF9", "space_group": "P-3m1", "property": "orbital make-up of the electronic states", "method": {"name": "r²SCAN, with Löwdin's projections of the states", "program": "our DFT code", "known_error": "In our tests on 61 crystals, our DFT code and VASP agreed within 0.05 eV on a centre and 1 point on a share nine times in ten, but another choice of orbitals often changes a share by 10 to 60% of itself, and typically moves a centre by 0.1 eV, or by 0.3 for an early metal's d and 0.7 for a metal's p."}, "notes": ["Our DFT code projects the states on free atoms' orbitals, made orthogonal by Löwdin's method, and our own script averages over energy, so counts and shares are approximate.", "A shell's centre is the mean energy of the middle 80% of its filled states, over all its element's atoms, and its marks are the means around their 10% and 90% points. Its count includes its share of the bonds, so a formally empty shell has one too.", "What a shell has below the lowest energy that is counted, as in the 2s bands of N, O and F, is left out, so its count can be short.", "In our tests against measurement (in arXiv:1505.05245 and arXiv:2007.11150), r²SCAN put the d states of Zn and Cd 1.6 to 3.2 eV too high.", "Energies are from the valence-band top, and states are counted down to −12 eV, or −17 for Rb 4p, Hg 5d and Zn 3d. A shell may have gaps between its marks, so its centre is a mean and needn't be a level. Weight in a distant band can pull a mark far out, and the centre too.", "The shares of the highest filled and the lowest empty state are means over any states that are degenerate with them. Those within 0.3 eV can differ, since a flatter band nearby can outweigh that state.", "These states are calculated without spin–orbit coupling, which would split Hg 5d and Rb 4p.", "The remaining notes are on the crystal's structure and ground state.", "The gap of a halide in r²SCAN is typically 25 to 35% too narrow, by our tests."], "caution": "Some of these results are doubtful; see the notes after them.", "structure": {"cell": {"a": 6.191, "c": 7.609}, "sites": [["Rb", "1a", 0, 0, 0], ["Rb", "2d", "1/3", "2/3", 0.3301], ["Hg", "2d", "1/3", "2/3", 0.8154], ["Zn", "1b", 0, 0, 0.5], ["F", "3e", 0.5, 0, 0], ["F", "6i", 0.1546, 0.8454, 0.6523]], "relaxed_in": "r²SCAN", "starting_structure": "a calculated one from the Alexandria database"}, "values": {"filled_shells": {"Rb 4p": {"electrons_per_atom": 6.0, "centre_eV": -8.73, "lower_mark_eV": -8.8, "upper_mark_eV": -8.6}, "Hg 5d": {"electrons_per_atom": 9.9, "centre_eV": -4.4, "lower_mark_eV": -5.9, "upper_mark_eV": -1.6}, "Zn 3d": {"electrons_per_atom": 9.9, "centre_eV": -3.53, "lower_mark_eV": -5.0, "upper_mark_eV": -1.6}, "F 2p": {"electrons_per_atom": 5.8, "centre_eV": -2.82, "lower_mark_eV": -5.3, "upper_mark_eV": -1.6}}, "shares_within_0.3_eV_of_the_valence_band_top_percent": {"F 2p": 61, "Hg 5d": 27, "Zn 3d": 11, "the rest": 1}, "shares_within_0.3_eV_of_the_conduction_band_bottom_percent": {"F 2p": 6, "the rest": 93}, "shares_of_the_highest_filled_state_percent": {"F 2p": 62, "Hg 5d": 26, "Zn 3d": 12}, "shares_of_the_lowest_empty_state_percent": {"F 2p": 3, "the rest": 97}}, "ground_state": {"method": "r²SCAN", "program": "our DFT code", "energy_above_hull_meV_per_atom": 5, "magnetic_order": "none"}, "notes_on_the_results": {"notes": ["The highest energy at which Rb 4p holds most of the states is −8.56 eV, and the next band begins 2.20 eV above that.", "The rest of the states lies in shells that aren't named, such as most elements' outer s, or in no orbital, as between the atoms. At the conduction-band bottom it is so large that the named shells are a poor description. Most metals' empty p shells aren't projected on, so their neighbours' counts and shares take in part of that weight."]}, "run_times": {"this_property": ["Our DFT code, r²SCAN single point with density of states (15 atoms, 100 k-points, 968-point k-mesh for the density of states): 24 s on 16 vCPUs (Intel Xeon)."]}}